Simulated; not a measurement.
{"series": "Wurtzites with 2 Ca on cation sites and 2 O on anion sites, in a cell of 48 formula units, stress-free", "what_changes": "the host", "about": "These values are gathered from the members' own records, and the series may have further members that aren't given here. A pair of members is compared in the methods that have both. The methods disagree on it if two put it in opposite orders, each by more than any stated margin, and it's otherwise too close to tell if one is within that margin. Signs are counted likewise. A percentage is null where the mean size is within the margin. Agreement between methods doesn't show that they're right.", "quantities": [{"quantity": "the rock salt phase's energy over the wurtzite phase's, in meV per formula unit", "methods_and_checks": ["DFT, from structures that the learned potential PET-MAD proposed. Each semilocal functional has its own relaxations, and any other method is a single point on those of r²SCAN+rVV10. Rock salt's cations are always quasi-random. The nearest checks against measurements follow, for r²SCAN+rVV10. The dopant's share past which rock salt is lower than wurtzite, against where it first appears in films: 33% off on 4 values (mark 25%). This missed our marks. It's 49% against 35 to 40% in AlScN, 37% against 58% in ZnMgO, and 19% against 30% in AlCrN."], "members": [{"member": "AlN", "r²SCAN+rVV10": 317.2, "r²SCAN": 358.6, "PBEsol": 223.8, "LDA": 208.9, "HSE06": 312.0}, {"member": "Al0.75Sc0.25N", "r²SCAN+rVV10": 184.6, "r²SCAN": 228.8, "PBEsol": 102.8, "LDA": 81.8, "HSE06": 192.5}, {"member": "Al0.67Sc0.33N", "r²SCAN+rVV10": 131.0, "r²SCAN": 175.3, "PBEsol": 59.4, "LDA": 36.8, "HSE06": 144.2}], "agreement": {"margin": 2.0, "all methods": {"on_each_member's_sign": {"agree": 3, "disagree": 0}, "on_each_pair's_order": {"agree": 3, "disagree": 0}}, "r²SCAN against r²SCAN+rVV10": {"on_each_member's_sign": {"agree": 3, "disagree": 0}, "on_each_pair's_order": {"agree": 3, "disagree": 0}, "mean_difference": 43.3, "mean_absolute_difference_as_percent_of_the_mean_size": 20.5, "mean_absolute_difference_in_changes_between_members_as_percent_of_their_mean_size": 1.6}, "PBEsol against r²SCAN+rVV10": {"on_each_member's_sign": {"agree": 3, "disagree": 0}, "on_each_pair's_order": {"agree": 3, "disagree": 0}, "mean_difference": -82.3, "mean_absolute_difference_as_percent_of_the_mean_size": 39.0, "mean_absolute_difference_in_changes_between_members_as_percent_of_their_mean_size": 11.7}, "LDA against r²SCAN+rVV10": {"on_each_member's_sign": {"agree": 3, "disagree": 0}, "on_each_pair's_order": {"agree": 3, "disagree": 0}, "mean_difference": -102.0, "mean_absolute_difference_as_percent_of_the_mean_size": 48.2, "mean_absolute_difference_in_changes_between_members_as_percent_of_their_mean_size": 7.6}, "HSE06 against r²SCAN+rVV10": {"on_each_member's_sign": {"agree": 3, "disagree": 0}, "on_each_pair's_order": {"agree": 3, "disagree": 0}, "mean_difference": 5.3, "mean_absolute_difference_as_percent_of_the_mean_size": 4.2, "mean_absolute_difference_in_changes_between_members_as_percent_of_their_mean_size": 9.9}}}, {"quantity": "the wurtzite phase's gap, in eV", "methods_and_checks": ["DFT, from structures that the learned potential PET-MAD proposed. Each semilocal functional has its own relaxations, and any other method is a single point on those of r²SCAN+rVV10. The gap counts a defect's level. The nearest checks against measurements follow. The HSE06 gap, against AlScN, AlBN, AlYN and ZnMgO films: 12% off on 13 values (mark 10%); the changes are 39% off; 7 of 8 go the right way. This missed our marks."], "members": [{"member": "AlN", "r²SCAN+rVV10": 4.32, "r²SCAN": 4.34, "PBEsol": 3.62, "LDA": 3.89, "HSE06": 5.11}, {"member": "Al0.75Sc0.25N", "r²SCAN+rVV10": 3.5, "r²SCAN": 3.52, "PBEsol": 3.06, "LDA": 3.04, "HSE06": 4.41}, {"member": "Al0.67Sc0.33N", "r²SCAN+rVV10": 3.17, "r²SCAN": 3.21, "PBEsol": 2.75, "LDA": 2.68, "HSE06": 4.09}], "agreement": {"margin": 0.03, "all methods": {"on_each_member's_sign": {"agree": 3, "disagree": 0}, "on_each_pair's_order": {"agree": 3, "disagree": 0}}, "r²SCAN against r²SCAN+rVV10": {"on_each_member's_sign": {"agree": 3, "disagree": 0}, "on_each_pair's_order": {"agree": 3, "disagree": 0}, "mean_difference": 0.0267, "mean_absolute_difference_as_percent_of_the_mean_size": 0.7, "mean_absolute_difference_in_changes_between_members_as_percent_of_their_mean_size": 1.7}, "PBEsol against r²SCAN+rVV10": {"on_each_member's_sign": {"agree": 3, "disagree": 0}, "on_each_pair's_order": {"agree": 3, "disagree": 0}, "mean_difference": -0.52, "mean_absolute_difference_as_percent_of_the_mean_size": 14.2, "mean_absolute_difference_in_changes_between_members_as_percent_of_their_mean_size": 24.3}, "LDA against r²SCAN+rVV10": {"on_each_member's_sign": {"agree": 3, "disagree": 0}, "on_each_pair's_order": {"agree": 3, "disagree": 0}, "mean_difference": -0.46, "mean_absolute_difference_as_percent_of_the_mean_size": 12.6, "mean_absolute_difference_in_changes_between_members_as_percent_of_their_mean_size": 5.2}, "HSE06 against r²SCAN+rVV10": {"on_each_member's_sign": {"agree": 3, "disagree": 0}, "on_each_pair's_order": {"agree": 3, "disagree": 0}, "mean_difference": 0.873, "mean_absolute_difference_as_percent_of_the_mean_size": 23.8, "mean_absolute_difference_in_changes_between_members_as_percent_of_their_mean_size": 11.3}}}, {"quantity": "the barrier to uniform reversal by the layered hexagonal structure, in meV per formula unit", "methods_and_checks": ["DFT, from structures that the learned potential PET-MAD proposed. Each semilocal functional has its own relaxations, and any other method is a single point on those of r²SCAN+rVV10. A barrier is its top over the starting state, so it leaves out the larger climb from any lower structure on the way. Barriers have no measured values. The nearest checks against measurements follow, for r²SCAN+rVV10. The steepest slope of a uniform reversal's energy against its polarisation, in stress-free cells, against alloy films' coercive fields: 4.0 times as large on 9 values (mark 50%). This missed our marks. In clamped AlScN it's 6 times. Films switch by nuclei and moving walls. That slope's relative changes, against those of coercive fields: the changes are 39% off; 12 of 14 go the right way. This met our marks."], "members": [{"member": "AlN", "r²SCAN+rVV10": 214.5, "r²SCAN": 223.5, "PBEsol": 180.4, "LDA": 178.4, "HSE06": 212.5}, {"member": "Al0.75Sc0.25N", "r²SCAN+rVV10": 126.1, "r²SCAN": 135.8, "PBEsol": 90.2, "LDA": 83.9, "HSE06": 124.0}, {"member": "Al0.67Sc0.33N", "r²SCAN+rVV10": 91.2, "r²SCAN": 100.0, "PBEsol": 60.8, "LDA": 54.7, "HSE06": 90.6}], "agreement": {"margin": 2.0, "all methods": {"on_each_member's_sign": {"agree": 3, "disagree": 0}, "on_each_pair's_order": {"agree": 3, "disagree": 0}}, "r²SCAN against r²SCAN+rVV10": {"on_each_member's_sign": {"agree": 3, "disagree": 0}, "on_each_pair's_order": {"agree": 3, "disagree": 0}, "mean_difference": 9.17, "mean_absolute_difference_as_percent_of_the_mean_size": 6.4, "mean_absolute_difference_in_changes_between_members_as_percent_of_their_mean_size": 0.7}, "PBEsol against r²SCAN+rVV10": {"on_each_member's_sign": {"agree": 3, "disagree": 0}, "on_each_pair's_order": {"agree": 3, "disagree": 0}, "mean_difference": -33.5, "mean_absolute_difference_as_percent_of_the_mean_size": 23.3, "mean_absolute_difference_in_changes_between_members_as_percent_of_their_mean_size": 4.5}, "LDA against r²SCAN+rVV10": {"on_each_member's_sign": {"agree": 3, "disagree": 0}, "on_each_pair's_order": {"agree": 3, "disagree": 0}, "mean_difference": -38.3, "mean_absolute_difference_as_percent_of_the_mean_size": 26.6, "mean_absolute_difference_in_changes_between_members_as_percent_of_their_mean_size": 4.9}, "HSE06 against r²SCAN+rVV10": {"on_each_member's_sign": {"agree": 3, "disagree": 0}, "on_each_pair's_order": {"agree": 3, "disagree": 0}, "mean_difference": -1.57, "mean_absolute_difference_as_percent_of_the_mean_size": 1.1, "mean_absolute_difference_in_changes_between_members_as_percent_of_their_mean_size": 1.2}}}, {"quantity": "the barrier on the lowest free path found, in meV per formula unit", "methods_and_checks": ["DFT, from structures that the learned potential PET-MAD proposed. Each semilocal functional has its own relaxations, and any other method is a single point on those of r²SCAN+rVV10. A barrier is its top over the starting state, so it leaves out the larger climb from any lower structure on the way. On a free path the rows of atoms needn't reverse in step, so its barrier depends on the cell's size. The main method is r²SCAN+rVV10. The other methods have only the saddle that is highest in the main one. Barriers have no measured values. The nearest checks against measurements follow, for r²SCAN+rVV10. The steepest slope of a uniform reversal's energy against its polarisation, in stress-free cells, against alloy films' coercive fields: 4.0 times as large on 9 values (mark 50%). This missed our marks. In clamped AlScN it's 6 times. Films switch by nuclei and moving walls. That slope's relative changes, against those of coercive fields: the changes are 39% off; 12 of 14 go the right way. This met our marks."], "members": [{"member": "AlN", "r²SCAN+rVV10": 83.1, "r²SCAN": 79.4, "PBEsol": 81.3, "LDA": 84.8, "HSE06": 79.8}, {"member": "Al0.75Sc0.25N", "r²SCAN+rVV10": 69.9, "r²SCAN": 68.1, "PBEsol": 65.4, "LDA": 67.3, "HSE06": 66.7}, {"member": "Al0.67Sc0.33N", "note": "Its own record lists a doubt. In LDA no saddle was found near the free path's top, so it has no value there.", "r²SCAN+rVV10": 63.6, "r²SCAN": 63.3, "PBEsol": 55.0, "HSE06": 61.6}], "agreement": {"margin": 2.0, "all methods": {"on_each_member's_sign": {"agree": 3, "disagree": 0}, "on_each_pair's_order": {"agree": 3, "disagree": 0}}, "r²SCAN against r²SCAN+rVV10": {"on_each_member's_sign": {"agree": 3, "disagree": 0}, "on_each_pair's_order": {"agree": 3, "disagree": 0}, "mean_difference": -1.93, "mean_absolute_difference_as_percent_of_the_mean_size": 2.7, "mean_absolute_difference_in_changes_between_members_as_percent_of_their_mean_size": 17.4}, "PBEsol against r²SCAN+rVV10": {"on_each_member's_sign": {"agree": 3, "disagree": 0}, "on_each_pair's_order": {"agree": 3, "disagree": 0}, "mean_difference": -4.97, "mean_absolute_difference_as_percent_of_the_mean_size": 6.9, "mean_absolute_difference_in_changes_between_members_as_percent_of_their_mean_size": 34.9}, "HSE06 against r²SCAN+rVV10": {"on_each_member's_sign": {"agree": 3, "disagree": 0}, "on_each_pair's_order": {"agree": 3, "disagree": 0}, "mean_difference": -2.83, "mean_absolute_difference_as_percent_of_the_mean_size": 3.9, "mean_absolute_difference_in_changes_between_members_as_percent_of_their_mean_size": 6.7}, "LDA against r²SCAN+rVV10": {"on_each_member's_sign": {"agree": 2, "disagree": 0}, "on_each_pair's_order": {"agree": 1, "disagree": 0}, "mean_difference": -0.45, "mean_absolute_difference_as_percent_of_the_mean_size": 2.8, "mean_absolute_difference_in_changes_between_members_as_percent_of_their_mean_size": 32.6}}}, {"quantity": "the polarisation that reverses by the layered hexagonal structure, in μC/cm²", "methods_and_checks": ["DFT, from structures that the learned potential PET-MAD proposed. Each semilocal functional has its own relaxations, and any other method is a single point on those of r²SCAN+rVV10. The nearest checks against measurements follow, for r²SCAN+rVV10. The polarisation, against the remanent one of AlScN, AlBN, AlYN, AlGdN, GaScN and ZnMgO films: 7% off on 15 values (mark 10%); the changes are 37% off; 6 of 6 go the right way. This met our marks."], "members": [{"member": "AlN", "r²SCAN+rVV10": 129.2, "r²SCAN": 129.1, "PBEsol": 128.1, "LDA": 130.1}, {"member": "Al0.75Sc0.25N", "r²SCAN+rVV10": 111.0, "r²SCAN": 111.4, "PBEsol": 109.4, "LDA": 110.1}, {"member": "Al0.67Sc0.33N", "r²SCAN+rVV10": 101.1, "r²SCAN": 102.4, "PBEsol": 98.4, "LDA": 97.9}], "agreement": {"margin": 0.3, "all methods": {"on_each_member's_sign": {"agree": 3, "disagree": 0}, "on_each_pair's_order": {"agree": 3, "disagree": 0}}, "r²SCAN against r²SCAN+rVV10": {"on_each_member's_sign": {"agree": 3, "disagree": 0}, "on_each_pair's_order": {"agree": 3, "disagree": 0}, "mean_difference": 0.533, "mean_absolute_difference_as_percent_of_the_mean_size": 0.5, "mean_absolute_difference_in_changes_between_members_as_percent_of_their_mean_size": 5.0}, "PBEsol against r²SCAN+rVV10": {"on_each_member's_sign": {"agree": 3, "disagree": 0}, "on_each_pair's_order": {"agree": 3, "disagree": 0}, "mean_difference": -1.8, "mean_absolute_difference_as_percent_of_the_mean_size": 1.6, "mean_absolute_difference_in_changes_between_members_as_percent_of_their_mean_size": 5.7}, "LDA against r²SCAN+rVV10": {"on_each_member's_sign": {"agree": 3, "disagree": 0}, "on_each_pair's_order": {"agree": 3, "disagree": 0}, "mean_difference": -1.07, "mean_absolute_difference_as_percent_of_the_mean_size": 1.5, "mean_absolute_difference_in_changes_between_members_as_percent_of_their_mean_size": 14.6}}}]}